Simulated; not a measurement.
{"material": "amorphous Hf₀.₉Be₀.₁O₁.₉ on GaN", "family": "amorphous insulators on GaN and silicon carbide", "design": {"channel": "GaN", "host": "Hf", "guest": "Be", "share": 0.1, "nitrogen": 0}, "what": "one periodic stack of amorphous Hf₀.₉Be₀.₁O₁.₉ and GaN(0001), with two interfaces", "formula": "Be4Ga120Hf33H18N120O79", "method": "Quenched from the melt with the learned potential PET-MAD, and partly relaxed in r²SCAN with the channel's inner planes held. The barriers use this stack's line-up, HSE06 edges for the channel, and dielectric-dependent PBE0 edges for the vibrating glass. The channel is two mirrored halves, whose backs are capped with hydrogen and face each other across a gap.", "check_against_measurements": {"summary": "Barriers for holes were compared with 18 photoemission values from three groups, mostly of simple oxides on GaN. A change of insulator within one group's values was 0.63 eV off, against 1.03 eV for predicting no change, but among the metal oxides alone it was hardly better than predicting no change. Barriers for electrons failed the same check (1.6 eV off, no better than no change), and oxynitrides, the interface's own dipole and the other properties are unchecked.", "properties": {"barrier for holes": {"bar": "missed, with an error in a change of 0.63 eV, where 0.5 was allowed and predicting no change gives 1.03", "least_change_taken_as_resolved": "0.65 eV"}}, "failed": {"barrier for electrons": "an error in a change of 1.63 eV, against a bar of 0.50 and 1.60 for predicting no change"}}, "known_limit": "Against 12 measured cases on GaN and SiC, ten of this method's conduction edges were within about 0.8 eV, as often high as low. MgO's was about 3 eV too low, and that of an oxide of Al and Ti 1.5 eV too high. So a change in the barrier for electrons between insulators was no better than predicting none.", "caveats": ["By our own rule, a cell is partly crystallised if its cations' strongest Bragg peak is over half a perfect crystal's. Glassy ones have 0.15 to 0.4 of it, and some lie between.", "The hybrid's gaps of these glasses can miss those of real films by about 2 eV either way. Silica's is 9.9 eV against a measured 8.9 (Afanas'ev and Stesmans, 2000), and MgO's barriers on GaN are 2.3 eV for holes and 0.1 for electrons, against a measured 1.2 and 2.8 (Supardan and colleagues, 2019)."], "against_photoemission": "This very pair wasn't compared. In the check's HfO₂ on GaN, the barrier for holes is 0.31 eV above the median of 2 series of measurements (whose values span 1.3 eV). This design may miss by another amount.", "quench_ps": 13.8, "partly_crystallised": false, "strongest_bragg_peak_of_the_cations": 0.259, "barriers_ev": {"electrons": 1.905, "holes": 1.033}, "r2scan_gap_at_one_k_point_ev": 2.396, "largest_force_left_ev_angstrom": 0.045, "structure_from_learned_potential": {"lattice_angstrom": [[9.567, 5.524, 0.0], [-9.567, 5.524, 0.0], [0.0, 0.0, 44.503]], "sites_fractional": [["Ga", 0.9976, 0.5049, 0.6316], ["Ga", 0.1723, 0.8351, 0.6307], ["Ga", 0.0044, 0.0026, 0.6301], ["Ga", 0.1661, 0.3356, 0.6299], ["Ga", 0.3306, 0.6644, 0.6296], ["Ga", 0.3386, 0.1686, 0.6325], ["Ga", 0.4983, 0.4964, 0.6302], ["Ga", 0.6594, 0.8338, 0.631], ["Ga", 0.4983, 0.0005, 0.6316], ["Ga", 0.6711, 0.3382, 0.6265], ["Ga", 0.8359, 0.6715, 0.6301], ["Ga", 0.8353, 0.1682, 0.6297], ["N", 0.1658, 0.666, 0.6161], ["N", 0.3355, 0.0033, 0.6163], ["N", 0.1715, 0.1694, 0.6169], ["N", 0.3338, 0.4999, 0.6156], ["N", 0.4952, 0.834, 0.6156], ["N", 0.4995, 0.3324, 0.6152], ["N", 0.6652, 0.6685, 0.6176], ["N", 0.8326, 0.9973, 0.6168], ["N", 0.6669, 0.1658, 0.6163], ["N", 0.8373, 0.5077, 0.6143], ["N", 0.0049, 0.8363, 0.6165], ["N", 0.999, 0.3378, 0.6166], ["Ga", 0.1663, 0.6664, 0.5722], ["Ga", 0.3339, 0.0008, 0.5725], ["Ga", 0.1682, 0.1671, 0.5726], ["Ga", 0.3335, 0.5, 0.5719], ["Ga", 0.4991, 0.8336, 0.572], ["Ga", 0.4988, 0.3327, 0.5717], ["Ga", 0.6664, 0.6668, 0.5726], ["Ga", 0.8332, 0.9992, 0.5724], ["Ga", 0.6663, 0.1656, 0.572], ["Ga", 0.8349, 0.5017, 0.5713], ["Ga", 0.0011, 0.8337, 0.5723], ["Ga", 1.0, 0.3346, 0.5723], ["N", 0.0, 0.5, 0.5577], ["N", 0.1667, 0.8333, 0.5577], ["N", 0.0, 0.0, 0.5577], ["N", 0.1667, 0.3333, 0.5577], ["N", 0.3333, 0.6667, 0.5577], ["N", 0.3333, 0.1667, 0.5577], ["N", 0.5, 0.5, 0.5577], ["N", 0.6667, 0.8333, 0.5577], ["N", 0.5, 0.0, 0.5577], ["N", 0.6667, 0.3333, 0.5577], ["N", 0.8333, 0.6667, 0.5577], ["N", 0.8333, 0.1667, 0.5577], ["Ga", 0.0, 0.5, 0.5137], ["Ga", 0.1667, 0.8333, 0.5137], ["Ga", 0.0, 0.0, 0.5137], ["Ga", 0.1667, 0.3333, 0.5137], ["Ga", 0.3333, 0.6667, 0.5137], ["Ga", 0.3333, 0.1667, 0.5137], ["Ga", 0.5, 0.5, 0.5137], ["Ga", 0.6667, 0.8333, 0.5137], ["Ga", 0.5, 0.0, 0.5137], ["Ga", 0.6667, 0.3333, 0.5137], ["Ga", 0.8333, 0.6667, 0.5137], ["Ga", 0.8333, 0.1667, 0.5137], ["N", 0.1667, 0.6667, 0.4994], ["N", 0.3333, 1.0, 0.4994], ["N", 0.1667, 0.1667, 0.4994], ["N", 0.3333, 0.5, 0.4994], ["N", 0.5, 0.8333, 0.4994], ["N", 0.5, 0.3333, 0.4994], ["N", 0.6667, 0.6667, 0.4994], ["N", 0.8333, 1.0, 0.4994], ["N", 0.6667, 0.1667, 0.4994], ["N", 0.8333, 0.5, 0.4994], ["N", 0.0, 0.8333, 0.4994], ["N", 1.0, 0.3333, 0.4994], ["Ga", 0.1667, 0.6667, 0.4554], ["Ga", 0.3333, 1.0, 0.4554], ["Ga", 0.1667, 0.1667, 0.4554], ["Ga", 0.3333, 0.5, 0.4554], ["Ga", 0.5, 0.8333, 0.4554], ["Ga", 0.5, 0.3333, 0.4554], ["Ga", 0.6667, 0.6667, 0.4554], ["Ga", 0.8333, 1.0, 0.4554], ["Ga", 0.6667, 0.1667, 0.4554], ["Ga", 0.8333, 0.5, 0.4554], ["Ga", 0.0, 0.8333, 0.4554], ["Ga", 1.0, 0.3333, 0.4554], ["N", 0.0, 0.5, 0.441], ["N", 0.1667, 0.8333, 0.441], ["N", 0.0, 0.0, 0.441], ["N", 0.1667, 0.3333, 0.441], ["N", 0.3333, 0.6667, 0.441], ["N", 0.3333, 0.1667, 0.441], ["N", 0.5, 0.5, 0.441], ["N", 0.6667, 0.8333, 0.441], ["N", 0.5, 0.0, 0.441], ["N", 0.6667, 0.3333, 0.441], ["N", 0.8333, 0.6667, 0.441], ["N", 0.8333, 0.1667, 0.441], ["Ga", 0.0, 0.5, 0.397], ["Ga", 0.1667, 0.8333, 0.397], ["Ga", 0.0, 0.0, 0.397], ["Ga", 0.1667, 0.3333, 0.397], ["Ga", 0.3333, 0.6667, 0.397], ["Ga", 0.3333, 0.1667, 0.397], ["Ga", 0.5, 0.5, 0.397], ["Ga", 0.6667, 0.8333, 0.397], ["Ga", 0.5, 0.0, 0.397], ["Ga", 0.6667, 0.3333, 0.397], ["Ga", 0.8333, 0.6667, 0.397], ["Ga", 0.8333, 0.1667, 0.397], ["N", 0.1667, 0.6667, 0.3826], ["N", 0.3333, 1.0, 0.3826], ["N", 0.1667, 0.1667, 0.3826], ["N", 0.3333, 0.5, 0.3826], ["N", 0.5, 0.8333, 0.3826], ["N", 0.5, 0.3333, 0.3826], ["N", 0.6667, 0.6667, 0.3826], ["N", 0.8333, 1.0, 0.3826], ["N", 0.6667, 0.1667, 0.3826], ["N", 0.8333, 0.5, 0.3826], ["N", 0.0, 0.8333, 0.3826], ["N", 1.0, 0.3333, 0.3826], ["H", 0.3333, 1.0, 0.3597], ["H", 0.1667, 0.1667, 0.3597], ["H", 0.3333, 0.5, 0.3597], ["H", 0.5, 0.8333, 0.3597], ["H", 0.6667, 0.6667, 0.3597], ["H", 0.6667, 0.1667, 0.3597], ["H", 0.8333, 0.5, 0.3597], ["H", 0.0, 0.8333, 0.3597], ["H", 1.0, 0.3333, 0.3597], ["Ga", 0.0009, 0.5032, 0.0001], ["Ga", 0.1656, 0.8305, 0.0024], ["Ga", 0.0001, 0.9986, 0.9997], ["Ga", 0.1633, 0.3346, 0.9997], ["Ga", 0.3343, 0.6653, 0.9997], ["Ga", 0.3318, 0.1672, 0.002], ["Ga", 0.4957, 0.4937, 0.9993], ["Ga", 0.668, 0.8364, 0.9992], ["Ga", 0.5004, 0.9985, 0.0023], ["Ga", 0.6694, 0.3334, 0.9998], ["Ga", 0.8313, 0.6604, 0.9992], ["Ga", 0.8296, 0.1645, 0.9959], ["N", 0.1697, 0.6659, 0.0149], ["N", 0.3326, 0.0008, 0.015], ["N", 0.1653, 0.1685, 0.0142], ["N", 0.3322, 0.4977, 0.0145], ["N", 0.4996, 0.8308, 0.0148], ["N", 0.5009, 0.3322, 0.0142], ["N", 0.6641, 0.6644, 0.0123], ["N", 0.8336, 0.0012, 0.0133], ["N", 0.6673, 0.1659, 0.0143], ["N", 0.8346, 0.4996, 0.0153], ["N", 0.9968, 0.8293, 0.0148], ["N", 0.9951, 0.3311, 0.0128], ["Ga", 0.1672, 0.6661, 0.0586], ["Ga", 0.3334, 0.0002, 0.0589], ["Ga", 0.166, 0.167, 0.0583], ["Ga", 0.3332, 0.4996, 0.0582], ["Ga", 0.4999, 0.8324, 0.0585], ["Ga", 0.5009, 0.3338, 0.0583], ["Ga", 0.6666, 0.6665, 0.0574], ["Ga", 0.8334, 0.0008, 0.0575], ["Ga", 0.6681, 0.1673, 0.058], ["Ga", 0.8339, 0.5004, 0.0585], ["Ga", 0.999, 0.8326, 0.0584], ["Ga", 0.9986, 0.3323, 0.0574], ["N", 0.0, 0.5, 0.0727], ["N", 0.1667, 0.8333, 0.0727], ["N", 0.0, 0.0, 0.0727], ["N", 0.1667, 0.3333, 0.0727], ["N", 0.3333, 0.6667, 0.0727], ["N", 0.3333, 0.1667, 0.0727], ["N", 0.5, 0.5, 0.0727], ["N", 0.6667, 0.8333, 0.0727], ["N", 0.5, 0.0, 0.0727], ["N", 0.6667, 0.3333, 0.0727], ["N", 0.8333, 0.6667, 0.0727], ["N", 0.8333, 0.1667, 0.0727], ["Ga", 0.0, 0.5, 0.1167], ["Ga", 0.1667, 0.8333, 0.1167], ["Ga", 0.0, 0.0, 0.1167], ["Ga", 0.1667, 0.3333, 0.1167], ["Ga", 0.3333, 0.6667, 0.1167], ["Ga", 0.3333, 0.1667, 0.1167], ["Ga", 0.5, 0.5, 0.1167], ["Ga", 0.6667, 0.8333, 0.1167], ["Ga", 0.5, 0.0, 0.1167], ["Ga", 0.6667, 0.3333, 0.1167], ["Ga", 0.8333, 0.6667, 0.1167], ["Ga", 0.8333, 0.1667, 0.1167], ["N", 0.1667, 0.6667, 0.1311], ["N", 0.3333, 1.0, 0.1311], ["N", 0.1667, 0.1667, 0.1311], ["N", 0.3333, 0.5, 0.1311], ["N", 0.5, 0.8333, 0.1311], ["N", 0.5, 0.3333, 0.1311], ["N", 0.6667, 0.6667, 0.1311], ["N", 0.8333, 1.0, 0.1311], ["N", 0.6667, 0.1667, 0.1311], ["N", 0.8333, 0.5, 0.1311], ["N", 0.0, 0.8333, 0.1311], ["N", 1.0, 0.3333, 0.1311], ["Ga", 0.1667, 0.6667, 0.1751], ["Ga", 0.3333, 1.0, 0.1751], ["Ga", 0.1667, 0.1667, 0.1751], ["Ga", 0.3333, 0.5, 0.1751], ["Ga", 0.5, 0.8333, 0.1751], ["Ga", 0.5, 0.3333, 0.1751], ["Ga", 0.6667, 0.6667, 0.1751], ["Ga", 0.8333, 1.0, 0.1751], ["Ga", 0.6667, 0.1667, 0.1751], ["Ga", 0.8333, 0.5, 0.1751], ["Ga", 0.0, 0.8333, 0.1751], ["Ga", 1.0, 0.3333, 0.1751], ["N", 0.0, 0.5, 0.1895], ["N", 0.1667, 0.8333, 0.1895], ["N", 0.0, 0.0, 0.1895], ["N", 0.1667, 0.3333, 0.1895], ["N", 0.3333, 0.6667, 0.1895], ["N", 0.3333, 0.1667, 0.1895], ["N", 0.5, 0.5, 0.1895], ["N", 0.6667, 0.8333, 0.1895], ["N", 0.5, 0.0, 0.1895], ["N", 0.6667, 0.3333, 0.1895], ["N", 0.8333, 0.6667, 0.1895], ["N", 0.8333, 0.1667, 0.1895], ["Ga", 0.0, 0.5, 0.2334], ["Ga", 0.1667, 0.8333, 0.2334], ["Ga", 0.0, 0.0, 0.2334], ["Ga", 0.1667, 0.3333, 0.2334], ["Ga", 0.3333, 0.6667, 0.2334], ["Ga", 0.3333, 0.1667, 0.2334], ["Ga", 0.5, 0.5, 0.2334], ["Ga", 0.6667, 0.8333, 0.2334], ["Ga", 0.5, 0.0, 0.2334], ["Ga", 0.6667, 0.3333, 0.2334], ["Ga", 0.8333, 0.6667, 0.2334], ["Ga", 0.8333, 0.1667, 0.2334], ["N", 0.1667, 0.6667, 0.2478], ["N", 0.3333, 1.0, 0.2478], ["N", 0.1667, 0.1667, 0.2478], ["N", 0.3333, 0.5, 0.2478], ["N", 0.5, 0.8333, 0.2478], ["N", 0.5, 0.3333, 0.2478], ["N", 0.6667, 0.6667, 0.2478], ["N", 0.8333, 1.0, 0.2478], ["N", 0.6667, 0.1667, 0.2478], ["N", 0.8333, 0.5, 0.2478], ["N", 0.0, 0.8333, 0.2478], ["N", 1.0, 0.3333, 0.2478], ["H", 0.3333, 1.0, 0.2707], ["H", 0.1667, 0.1667, 0.2707], ["H", 0.3333, 0.5, 0.2707], ["H", 0.5, 0.8333, 0.2707], ["H", 0.6667, 0.6667, 0.2707], ["H", 0.6667, 0.1667, 0.2707], ["H", 0.8333, 0.5, 0.2707], ["H", 0.0, 0.8333, 0.2707], ["H", 1.0, 0.3333, 0.2707], ["O", 0.408, 0.2481, 0.8389], ["Hf", 0.2998, 0.3089, 0.9324], ["O", 0.1351, 0.1979, 0.9006], ["O", 0.3369, 0.8191, 0.7231], ["Hf", 0.5155, 0.6637, 0.9354], ["O", 0.5032, 0.8065, 0.9078], ["O", 0.4692, 0.4767, 0.9568], ["Hf", 0.3, 0.2679, 0.7572], ["O", 0.6094, 0.8376, 0.6716], ["O", 0.4532, 0.401, 0.7271], ["O", 0.4047, 0.4351, 0.7864], ["O", 0.1393, 0.3222, 0.7759], ["Be", 0.3835, 0.7158, 0.7425], ["O", 0.518, 0.2448, 0.7864], ["Hf", 0.1504, 0.7694, 0.8778], ["O", 0.7021, 0.8209, 0.7937], ["O", 0.1015, 0.8423, 0.7197], ["Hf", 0.818, 0.9489, 0.756], ["O", 0.6955, 0.5726, 0.8404], ["O", 0.9853, 0.54, 0.6728], ["O", 0.1513, 0.3298, 0.8342], ["O", 0.803, 0.1447, 0.9551], ["Hf", 0.832, 0.7416, 0.8103], ["Hf", 0.9468, 0.0223, 0.8797], ["O", 0.206, 0.1257, 0.7902], ["O", 0.8794, 0.8499, 0.906], ["Hf", 0.1628, 0.5117, 0.9309], ["Hf", 0.6382, 0.1762, 0.7622], ["O", 0.6972, 0.3836, 0.6661], ["O", 0.8553, 0.1048, 0.7855], ["O", 0.4606, 0.6688, 0.7186], ["Hf", 0.9955, 0.8239, 0.9375], ["O", 0.0218, 0.0306, 0.7366], ["O", 0.5627, 0.8256, 0.8477], ["O", 0.9743, 0.3746, 0.9138], ["O", 0.2938, 0.0885, 0.7379], ["Hf", 0.3399, 0.9938, 0.7032], ["O", 0.2892, 0.8993, 0.8456], ["O", 0.9606, 0.9386, 0.7907], ["O", 0.3245, 0.6425, 0.6716], ["O", 0.2134, 0.8403, 0.6713], ["Be", 0.863, 0.2166, 0.92], ["O", 0.0138, 0.9839, 0.9596], ["O", 0.1144, 0.0919, 0.8483], ["O", 0.3505, 0.668, 0.7752], ["O", 0.8133, 0.9498, 0.7084], ["O", 0.5546, 0.1724, 0.721], ["Hf", 0.4157, 0.0727, 0.8199], ["Hf", 0.8378, 0.4506, 0.9294], ["O", 0.1833, 0.5141, 0.7217], ["Hf", 0.0168, 0.1662, 0.6997], ["O", 0.4033, 0.2685, 0.8987], ["Hf", 0.6856, 0.9659, 0.8193], ["Hf", 0.4172, 0.6659, 0.8698], ["O", 0.0898, 0.5199, 0.7932], ["O", 0.175, 0.9228, 0.907], ["O", 0.5076, 0.0076, 0.6741], ["Hf", 0.6779, 0.0218, 0.6965], ["Hf", 0.5706, 0.2367, 0.8871], ["O", 0.8463, 0.6515, 0.9575], ["Hf", 0.0404, 0.1498, 0.8096], ["Be", 0.8273, 0.5195, 0.682], ["O", 0.9908, 0.7249, 0.7842], ["Hf", 0.5457, 0.3385, 0.6973], ["O", 0.0214, 0.5286, 0.9587], ["Hf", 0.1199, 0.9377, 0.7644], ["Hf", 0.2734, 0.5069, 0.8044], ["O", 0.8689, 0.0698, 0.8416], ["Hf", 0.2661, 0.2811, 0.8631], ["Hf", 0.93, 0.8429, 0.702], ["O", 0.8673, 0.8274, 0.8512], ["O", 0.7054, 0.5494, 0.7861], ["O", 0.8314, 0.756, 0.7416], ["O", 0.8409, 0.1532, 0.6713], ["O", 0.5661, 0.0358, 0.798], ["O", 0.7185, 0.2285, 0.912], ["O", 0.7429, 0.4873, 0.7142], ["O", 0.646, 0.8388, 0.9573], ["O", 0.8504, 0.6814, 0.6724], ["Hf", 0.5382, 0.4256, 0.8141], ["O", 0.596, 0.6391, 0.8961], ["O", 0.3306, 0.1686, 0.9586], ["Hf", 0.7731, 0.6558, 0.8817], ["O", 0.5789, 0.157, 0.8487], ["O", 0.6979, 0.3594, 0.96], ["O", 0.709, 0.4483, 0.8946], ["O", 0.1987, 0.2833, 0.7218], ["O", 0.2767, 0.647, 0.8365], ["O", 0.3368, 0.6456, 0.9579], ["Hf", 0.6294, 0.0021, 0.9273], ["Hf", 0.1497, 0.6654, 0.7021], ["O", 0.6604, 0.0095, 0.742], ["O", 0.957, 0.6582, 0.9033], ["O", 0.2641, 0.9111, 0.7881], ["O", 0.0217, 0.0089, 0.6721], ["O", 0.8115, 0.3614, 0.7641], ["O", 0.0111, 0.5785, 0.7362], ["O", 0.3769, 0.1655, 0.6745], ["O", 0.1678, 0.3496, 0.9573], ["O", 0.4878, 0.9903, 0.9607], ["O", 0.1759, 0.8416, 0.9607], ["Be", 0.4708, 0.7335, 0.6874], ["O", 0.2275, 0.6576, 0.8959], ["Hf", 0.3322, 0.0054, 0.9387], ["Hf", 0.3287, 0.4674, 0.7007], ["Hf", 0.165, 0.7194, 0.8096], ["O", 0.0278, 0.6878, 0.8418], ["O", 0.8173, 0.0693, 0.9027], ["O", 0.4699, 0.0393, 0.9062], ["O", 0.3226, 0.486, 0.9071], ["Hf", 0.8348, 0.5681, 0.753], ["O", 0.9224, 0.235, 0.727], ["Hf", 0.0229, 0.4057, 0.7531], ["O", 0.4743, 0.4623, 0.6713], ["O", 0.412, 0.4997, 0.8434], ["O", 0.1567, 0.3314, 0.6711]]}, "structure_after_r2scan": {"lattice_angstrom": [[9.567, 5.524, 0.0], [-9.567, 5.524, 0.0], [0.0, 0.0, 44.503]], "sites_fractional": [["Ga", 0.998, 0.5036, 0.6315], ["Ga", 0.1733, 0.8338, 0.6308], ["Ga", 0.0041, 0.0005, 0.6304], ["Ga", 0.167, 0.3342, 0.6307], ["Ga", 0.3311, 0.6632, 0.6303], ["Ga", 0.3388, 0.1672, 0.6324], ["Ga", 0.4984, 0.4953, 0.6306], ["Ga", 0.6588, 0.8318, 0.6314], ["Ga", 0.4995, 1.0, 0.6319], ["Ga", 0.6714, 0.3369, 0.6264], ["Ga", 0.836, 0.6697, 0.6301], ["Ga", 0.8364, 0.1667, 0.6299], ["N", 0.1666, 0.6648, 0.6161], ["N", 0.3365, 0.0023, 0.6163], ["N", 0.1711, 0.1679, 0.617], ["N", 0.334, 0.4988, 0.6159], ["N", 0.4953, 0.8329, 0.6159], ["N", 0.4998, 0.3317, 0.6152], ["N", 0.6654, 0.6672, 0.6176], ["N", 0.8324, 0.9953, 0.6168], ["N", 0.6682, 0.165, 0.6163], ["N", 0.8378, 0.5065, 0.6142], ["N", 0.0054, 0.8349, 0.6166], ["N", 0.0002, 0.3365, 0.6168], ["Ga", 0.1665, 0.6663, 0.5724], ["Ga", 0.3341, 0.0008, 0.5726], ["Ga", 0.1681, 0.1671, 0.5728], ["Ga", 0.3334, 0.4999, 0.5723], ["Ga", 0.499, 0.8335, 0.5723], ["Ga", 0.4988, 0.3327, 0.5719], ["Ga", 0.6663, 0.6668, 0.5728], ["Ga", 0.833, 0.9988, 0.5725], ["Ga", 0.6664, 0.1654, 0.5722], ["Ga", 0.835, 0.5017, 0.5713], ["Ga", 0.0012, 0.8336, 0.5725], ["Ga", 0.0002, 0.3345, 0.5726], ["N", 0.0, 0.5, 0.5577], ["N", 0.1667, 0.8333, 0.5577], ["N", 0.0, 0.0, 0.5577], ["N", 0.1667, 0.3333, 0.5577], ["N", 0.3333, 0.6667, 0.5577], ["N", 0.3333, 0.1667, 0.5577], ["N", 0.5, 0.5, 0.5577], ["N", 0.6667, 0.8333, 0.5577], ["N", 0.5, 0.0, 0.5577], ["N", 0.6667, 0.3333, 0.5577], ["N", 0.8333, 0.6667, 0.5577], ["N", 0.8333, 0.1667, 0.5577], ["Ga", 0.0, 0.5, 0.5137], ["Ga", 0.1667, 0.8333, 0.5137], ["Ga", 0.0, 0.0, 0.5137], ["Ga", 0.1667, 0.3333, 0.5137], ["Ga", 0.3333, 0.6667, 0.5137], ["Ga", 0.3333, 0.1667, 0.5137], ["Ga", 0.5, 0.5, 0.5137], ["Ga", 0.6667, 0.8333, 0.5137], ["Ga", 0.5, 0.0, 0.5137], ["Ga", 0.6667, 0.3333, 0.5137], ["Ga", 0.8333, 0.6667, 0.5137], ["Ga", 0.8333, 0.1667, 0.5137], ["N", 0.1667, 0.6667, 0.4994], ["N", 0.3333, 1.0, 0.4994], ["N", 0.1667, 0.1667, 0.4994], ["N", 0.3333, 0.5, 0.4994], ["N", 0.5, 0.8333, 0.4994], ["N", 0.5, 0.3333, 0.4994], ["N", 0.6667, 0.6667, 0.4994], ["N", 0.8333, 1.0, 0.4994], ["N", 0.6667, 0.1667, 0.4994], ["N", 0.8333, 0.5, 0.4994], ["N", 0.0, 0.8333, 0.4994], ["N", 1.0, 0.3333, 0.4994], ["Ga", 0.1667, 0.6667, 0.4554], ["Ga", 0.3333, 1.0, 0.4554], ["Ga", 0.1667, 0.1667, 0.4554], ["Ga", 0.3333, 0.5, 0.4554], ["Ga", 0.5, 0.8333, 0.4554], ["Ga", 0.5, 0.3333, 0.4554], ["Ga", 0.6667, 0.6667, 0.4554], ["Ga", 0.8333, 1.0, 0.4554], ["Ga", 0.6667, 0.1667, 0.4554], ["Ga", 0.8333, 0.5, 0.4554], ["Ga", 0.0, 0.8333, 0.4554], ["Ga", 1.0, 0.3333, 0.4554], ["N", 0.0, 0.5, 0.441], ["N", 0.1667, 0.8333, 0.441], ["N", 0.0, 0.0, 0.441], ["N", 0.1667, 0.3333, 0.441], ["N", 0.3333, 0.6667, 0.441], ["N", 0.3333, 0.1667, 0.441], ["N", 0.5, 0.5, 0.441], ["N", 0.6667, 0.8333, 0.441], ["N", 0.5, 0.0, 0.441], ["N", 0.6667, 0.3333, 0.441], ["N", 0.8333, 0.6667, 0.441], ["N", 0.8333, 0.1667, 0.441], ["Ga", 0.0, 0.5, 0.397], ["Ga", 0.1667, 0.8333, 0.397], ["Ga", 0.0, 0.0, 0.397], ["Ga", 0.1667, 0.3333, 0.397], ["Ga", 0.3333, 0.6667, 0.397], ["Ga", 0.3333, 0.1667, 0.397], ["Ga", 0.5, 0.5, 0.397], ["Ga", 0.6667, 0.8333, 0.397], ["Ga", 0.5, 0.0, 0.397], ["Ga", 0.6667, 0.3333, 0.397], ["Ga", 0.8333, 0.6667, 0.397], ["Ga", 0.8333, 0.1667, 0.397], ["N", 0.1667, 0.6667, 0.3826], ["N", 0.3333, 1.0, 0.3826], ["N", 0.1667, 0.1667, 0.3826], ["N", 0.3333, 0.5, 0.3826], ["N", 0.5, 0.8333, 0.3826], ["N", 0.5, 0.3333, 0.3826], ["N", 0.6667, 0.6667, 0.3826], ["N", 0.8333, 1.0, 0.3826], ["N", 0.6667, 0.1667, 0.3826], ["N", 0.8333, 0.5, 0.3826], ["N", 0.0, 0.8333, 0.3826], ["N", 1.0, 0.3333, 0.3826], ["H", 0.3333, 1.0, 0.3597], ["H", 0.1667, 0.1667, 0.3597], ["H", 0.3333, 0.5, 0.3597], ["H", 0.5, 0.8333, 0.3597], ["H", 0.6667, 0.6667, 0.3597], ["H", 0.6667, 0.1667, 0.3597], ["H", 0.8333, 0.5, 0.3597], ["H", 0.0, 0.8333, 0.3597], ["H", 1.0, 0.3333, 0.3597], ["Ga", 0.0002, 0.5042, 1.0], ["Ga", 0.1665, 0.8325, 0.002], ["Ga", 0.0003, 0.9992, 0.9996], ["Ga", 0.163, 0.3355, 0.9998], ["Ga", 0.3333, 0.666, 0.0], ["Ga", 0.3317, 0.1679, 0.0018], ["Ga", 0.4959, 0.4952, 0.9994], ["Ga", 0.6674, 0.8374, 0.9994], ["Ga", 0.4996, 0.9999, 0.0018], ["Ga", 0.6694, 0.3341, 0.0002], ["Ga", 0.8316, 0.6614, 0.9993], ["Ga", 0.8294, 0.1653, 0.9961], ["N", 0.1691, 0.6673, 0.0149], ["N", 0.3328, 0.002, 0.0151], ["N", 0.1653, 0.1694, 0.0142], ["N", 0.332, 0.4988, 0.0146], ["N", 0.4991, 0.8323, 0.0147], ["N", 0.5007, 0.3332, 0.0142], ["N", 0.6645, 0.6658, 0.0124], ["N", 0.834, 0.002, 0.0133], ["N", 0.6668, 0.166, 0.0143], ["N", 0.8347, 0.5007, 0.0154], ["N", 0.9976, 0.8301, 0.0148], ["N", 0.9951, 0.3325, 0.0129], ["Ga", 0.167, 0.6664, 0.0585], ["Ga", 0.3335, 0.0004, 0.0588], ["Ga", 0.166, 0.1672, 0.0582], ["Ga", 0.3331, 0.4997, 0.0582], ["Ga", 0.4998, 0.8328, 0.0584], ["Ga", 0.5007, 0.3338, 0.0583], ["Ga", 0.6666, 0.6667, 0.0574], ["Ga", 0.8335, 0.0009, 0.0574], ["Ga", 0.6677, 0.167, 0.058], ["Ga", 0.8339, 0.5006, 0.0585], ["Ga", 0.9991, 0.8326, 0.0583], ["Ga", 0.9985, 0.3326, 0.0574], ["N", 0.0, 0.5, 0.0727], ["N", 0.1667, 0.8333, 0.0727], ["N", 0.0, 0.0, 0.0727], ["N", 0.1667, 0.3333, 0.0727], ["N", 0.3333, 0.6667, 0.0727], ["N", 0.3333, 0.1667, 0.0727], ["N", 0.5, 0.5, 0.0727], ["N", 0.6667, 0.8333, 0.0727], ["N", 0.5, 0.0, 0.0727], ["N", 0.6667, 0.3333, 0.0727], ["N", 0.8333, 0.6667, 0.0727], ["N", 0.8333, 0.1667, 0.0727], ["Ga", 0.0, 0.5, 0.1167], ["Ga", 0.1667, 0.8333, 0.1167], ["Ga", 0.0, 0.0, 0.1167], ["Ga", 0.1667, 0.3333, 0.1167], ["Ga", 0.3333, 0.6667, 0.1167], ["Ga", 0.3333, 0.1667, 0.1167], ["Ga", 0.5, 0.5, 0.1167], ["Ga", 0.6667, 0.8333, 0.1167], ["Ga", 0.5, 0.0, 0.1167], ["Ga", 0.6667, 0.3333, 0.1167], ["Ga", 0.8333, 0.6667, 0.1167], ["Ga", 0.8333, 0.1667, 0.1167], ["N", 0.1667, 0.6667, 0.1311], ["N", 0.3333, 1.0, 0.1311], ["N", 0.1667, 0.1667, 0.1311], ["N", 0.3333, 0.5, 0.1311], ["N", 0.5, 0.8333, 0.1311], ["N", 0.5, 0.3333, 0.1311], ["N", 0.6667, 0.6667, 0.1311], ["N", 0.8333, 1.0, 0.1311], ["N", 0.6667, 0.1667, 0.1311], ["N", 0.8333, 0.5, 0.1311], ["N", 0.0, 0.8333, 0.1311], ["N", 1.0, 0.3333, 0.1311], ["Ga", 0.1667, 0.6667, 0.1751], ["Ga", 0.3333, 1.0, 0.1751], ["Ga", 0.1667, 0.1667, 0.1751], ["Ga", 0.3333, 0.5, 0.1751], ["Ga", 0.5, 0.8333, 0.1751], ["Ga", 0.5, 0.3333, 0.1751], ["Ga", 0.6667, 0.6667, 0.1751], ["Ga", 0.8333, 1.0, 0.1751], ["Ga", 0.6667, 0.1667, 0.1751], ["Ga", 0.8333, 0.5, 0.1751], ["Ga", 0.0, 0.8333, 0.1751], ["Ga", 1.0, 0.3333, 0.1751], ["N", 0.0, 0.5, 0.1895], ["N", 0.1667, 0.8333, 0.1895], ["N", 0.0, 0.0, 0.1895], ["N", 0.1667, 0.3333, 0.1895], ["N", 0.3333, 0.6667, 0.1895], ["N", 0.3333, 0.1667, 0.1895], ["N", 0.5, 0.5, 0.1895], ["N", 0.6667, 0.8333, 0.1895], ["N", 0.5, 0.0, 0.1895], ["N", 0.6667, 0.3333, 0.1895], ["N", 0.8333, 0.6667, 0.1895], ["N", 0.8333, 0.1667, 0.1895], ["Ga", 0.0, 0.5, 0.2334], ["Ga", 0.1667, 0.8333, 0.2334], ["Ga", 0.0, 0.0, 0.2334], ["Ga", 0.1667, 0.3333, 0.2334], ["Ga", 0.3333, 0.6667, 0.2334], ["Ga", 0.3333, 0.1667, 0.2334], ["Ga", 0.5, 0.5, 0.2334], ["Ga", 0.6667, 0.8333, 0.2334], ["Ga", 0.5, 0.0, 0.2334], ["Ga", 0.6667, 0.3333, 0.2334], ["Ga", 0.8333, 0.6667, 0.2334], ["Ga", 0.8333, 0.1667, 0.2334], ["N", 0.1667, 0.6667, 0.2478], ["N", 0.3333, 1.0, 0.2478], ["N", 0.1667, 0.1667, 0.2478], ["N", 0.3333, 0.5, 0.2478], ["N", 0.5, 0.8333, 0.2478], ["N", 0.5, 0.3333, 0.2478], ["N", 0.6667, 0.6667, 0.2478], ["N", 0.8333, 1.0, 0.2478], ["N", 0.6667, 0.1667, 0.2478], ["N", 0.8333, 0.5, 0.2478], ["N", 0.0, 0.8333, 0.2478], ["N", 1.0, 0.3333, 0.2478], ["H", 0.3333, 1.0, 0.2707], ["H", 0.1667, 0.1667, 0.2707], ["H", 0.3333, 0.5, 0.2707], ["H", 0.5, 0.8333, 0.2707], ["H", 0.6667, 0.6667, 0.2707], ["H", 0.6667, 0.1667, 0.2707], ["H", 0.8333, 0.5, 0.2707], ["H", 0.0, 0.8333, 0.2707], ["H", 1.0, 0.3333, 0.2707], ["O", 0.4161, 0.2535, 0.8393], ["Hf", 0.2987, 0.3112, 0.9328], ["O", 0.1352, 0.1992, 0.9009], ["O", 0.3364, 0.8177, 0.7229], ["Hf", 0.5097, 0.6656, 0.9358], ["O", 0.4986, 0.8078, 0.9081], ["O", 0.4689, 0.48, 0.9572], ["Hf", 0.3067, 0.2641, 0.7583], ["O", 0.6075, 0.8314, 0.6721], ["O", 0.4563, 0.3999, 0.7278], ["O", 0.4103, 0.4407, 0.7868], ["O", 0.1435, 0.3141, 0.7764], ["Be", 0.3811, 0.7204, 0.7437], ["O", 0.5116, 0.2482, 0.7853], ["Hf", 0.145, 0.7667, 0.8754], ["O", 0.6762, 0.827, 0.7899], ["O", 0.0977, 0.8321, 0.7193], ["Hf", 0.8096, 0.9351, 0.757], ["O", 0.7016, 0.5716, 0.8427], ["O", 0.9855, 0.5369, 0.6726], ["O", 0.1494, 0.3205, 0.8342], ["O", 0.8017, 0.1452, 0.9553], ["Hf", 0.8801, 0.7219, 0.8166], ["Hf", 0.9471, 0.0187, 0.8805], ["O", 0.205, 0.1163, 0.7907], ["O", 0.8722, 0.8477, 0.9083], ["Hf", 0.1611, 0.5138, 0.9304], ["Hf", 0.6332, 0.1743, 0.7612], ["O", 0.6974, 0.3811, 0.6659], ["O", 0.8638, 0.0988, 0.7856], ["O", 0.4575, 0.6682, 0.7203], ["Hf", 0.9962, 0.8219, 0.9374], ["O", 0.0202, 0.0195, 0.7372], ["O", 0.5628, 0.8249, 0.8477], ["O", 0.9737, 0.3722, 0.9144], ["O", 0.2916, 0.0834, 0.7375], ["Hf", 0.342, 0.9929, 0.7027], ["O", 0.2898, 0.8961, 0.8441], ["O", 0.9533, 0.9131, 0.7929], ["O", 0.3236, 0.6395, 0.6723], ["O", 0.2162, 0.8382, 0.6711], ["Be", 0.8621, 0.2142, 0.9204], ["O", 0.0158, 0.9819, 0.9597], ["O", 0.1193, 0.0869, 0.8494], ["O", 0.3322, 0.6806, 0.777], ["O", 0.8108, 0.9418, 0.7091], ["O", 0.5488, 0.1731, 0.7205], ["Hf", 0.4162, 0.0748, 0.8191], ["Hf", 0.8354, 0.4463, 0.9295], ["O", 0.1835, 0.5077, 0.7225], ["Hf", 0.0216, 0.1613, 0.7006], ["O", 0.3982, 0.2597, 0.8994], ["Hf", 0.6843, 0.9646, 0.8184], ["Hf", 0.4189, 0.6677, 0.8697], ["O", 0.087, 0.5054, 0.7936], ["O", 0.1721, 0.9181, 0.9055], ["O", 0.5131, 0.0086, 0.6742], ["Hf", 0.6832, 0.0188, 0.6966], ["Hf", 0.5698, 0.2365, 0.8864], ["O", 0.8471, 0.6518, 0.9577], ["Hf", 0.0395, 0.1353, 0.8098], ["Be", 0.8268, 0.5156, 0.6818], ["O", 0.0134, 0.7194, 0.7807], ["Hf", 0.5468, 0.3391, 0.697], ["O", 0.0206, 0.5307, 0.9586], ["Hf", 0.1195, 0.9306, 0.7636], ["Hf", 0.2662, 0.4903, 0.806], ["O", 0.8696, 0.0562, 0.8418], ["Hf", 0.2668, 0.2756, 0.8635], ["Hf", 0.9274, 0.8368, 0.7022], ["O", 0.8839, 0.8231, 0.8544], ["O", 0.7293, 0.5483, 0.7897], ["O", 0.8296, 0.746, 0.7413], ["O", 0.8449, 0.1485, 0.6711], ["O", 0.5683, 0.0423, 0.7977], ["O", 0.7183, 0.2285, 0.9116], ["O", 0.7436, 0.4833, 0.7141], ["O", 0.6419, 0.8387, 0.9577], ["O", 0.8497, 0.6769, 0.6722], ["Hf", 0.5457, 0.4324, 0.8146], ["O", 0.588, 0.6401, 0.8962], ["O", 0.3286, 0.1695, 0.9587], ["Hf", 0.7665, 0.6539, 0.8842], ["O", 0.5788, 0.1556, 0.8484], ["O", 0.6982, 0.358, 0.9605], ["O", 0.702, 0.4473, 0.8967], ["O", 0.2025, 0.277, 0.7228], ["O", 0.2745, 0.6396, 0.8365], ["O", 0.3322, 0.6467, 0.9582], ["Hf", 0.6275, 0.0036, 0.927], ["Hf", 0.1495, 0.66, 0.7021], ["O", 0.6608, 0.0139, 0.7416], ["O", 0.9544, 0.6556, 0.9024], ["O", 0.2766, 0.9171, 0.7864], ["O", 0.0195, 0.003, 0.6722], ["O", 0.8097, 0.3533, 0.7638], ["O", 0.0078, 0.5654, 0.7352], ["O", 0.3769, 0.1639, 0.674], ["O", 0.1663, 0.3496, 0.9576], ["O", 0.4854, 0.9956, 0.9602], ["O", 0.1797, 0.8466, 0.9603], ["Be", 0.4688, 0.7305, 0.6886], ["O", 0.2216, 0.6587, 0.8952], ["Hf", 0.331, 0.0096, 0.9371], ["Hf", 0.3293, 0.4635, 0.7021], ["Hf", 0.1929, 0.7205, 0.8042], ["O", 0.0268, 0.6875, 0.8372], ["O", 0.8173, 0.068, 0.903], ["O", 0.4701, 0.0408, 0.9054], ["O", 0.321, 0.4883, 0.9082], ["Hf", 0.839, 0.5664, 0.7526], ["O", 0.9237, 0.2276, 0.7267], ["Hf", 0.0202, 0.3961, 0.7534], ["O", 0.4749, 0.4624, 0.6717], ["O", 0.4105, 0.4961, 0.844], ["O", 0.1599, 0.3274, 0.6719]]}, "definitions": "The barrier for holes is the channel's valence edge less the insulator's, and that for electrons is the insulator's conduction edge less the channel's. By our own rule, the glass's valence edge passes over one filled level for every 20 anions, which in oxides usually puts it 0.2 to 0.7 eV under the highest, and with nitrogen can put it further. Its conduction edge passes over up to as many empty levels that are spread over fewer than ten atoms.", "run_times": ["r²SCAN and HSE06 on the channel's crystal (4 atoms): 11 s on 16 vCPUs (Intel Xeon).", "melt, quench and vibrations of the glass with PET-MAD, 6 runs (104 atoms): 2,281 to 2,843 s each on 4 vCPUs (AMD EPYC).", "r²SCAN relaxation of the glass in the DFT code, 6 runs (104 atoms): 133 to 531 s each on 16 vCPUs (AMD EPYC).", "levels of the glass in the DFT code, once with HSE06 and twice with dielectric-dependent PBE0, 6 runs (104 atoms): 481 to 760 s each on 16 vCPUs (AMD EPYC).", "melt and quench of the insulator on the channel with PET-MAD, 10 runs (284 atoms): 1,080 to 3,690 s each on 16 vCPUs (AMD EPYC).", "r²SCAN relaxation of the stack in the DFT code, 10 runs (374 atoms): 522 to 1,413 s each on 16 vCPUs (AMD EPYC, Intel Xeon)."]}